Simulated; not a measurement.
{"formula": "Ca2GeSiN4", "space_group": "I-4", "property": "point defect", "of": {"defect": "Ge on Si's site"}, "method": {"name": "HSE06 supercell at one k-point, with the atoms held where r²SCAN left them after a search in PBEsol, and corrected for its size", "program": "VASP 6.6.1, with our DFT code for the band gap and the permittivities, and pydefect 0.10.1 for the correction"}, "notes": ["Charges from +2 to −2 were calculated, in a supercell of 64 atoms whose images lie 10.3 Å apart. There, at one mean-value k-point, away from Γ, VASP relaxed 14 defect structures with PBEsol, and then, with r²SCAN, the best at each charge that the defect held. A relaxation stops, often at its first step in the second functional, once it is predicted to gain under 4 meV more in the first or 8 meV in the second, and that gain is counted. One that runs out of steps may have up to 50 meV left. The size correction (after Kumagai and Oba) uses a static permittivity of 11 to 21 by axis.", "An electron that might trap itself beside it wasn't sought. Only the nearest neighbours are listed, so longer bonds may be left out.", "The remaining notes are on the crystal's structure and ground state.", "The gap in r²SCAN is typically 20 to 30% too narrow, by our tests."], "caution": "Some of these results are doubtful; see the notes after them.", "structure": {"cell": {"a": 5.327, "c": 7.068}, "sites": [["Ca", "2a", 0, 0, 0], ["Ca", "2c", 0, 0.5, 0.25], ["Ge", "2b", 0, 0, 0.5], ["Si", "2d", 0, 0.5, 0.75], ["N", "8g", 0.1591, 0.2599, 0.6295]], "relaxed_in": "r²SCAN", "starting_structure": "a calculated one from the Open Quantum Materials Database"}, "values": {"host_band_gap_eV": 5.01, "stable_charges": null, "transition_levels": [{"charges": "0/-2", "above_valence_band_eV": null, "below_conduction_band_eV": null}]}, "ground_state": {"method": "r²SCAN", "program": "our DFT code", "energy_above_hull_meV_per_atom": 16, "magnetic_order": "none"}, "notes_on_the_results": {"notes": ["VASP then ran HSE06 on four of the defect's structures and on the perfect cell, with the atoms held. Those are the states that were stable in r²SCAN or might become so, and the hybrid hasn't tested any other charge. The valence-band top is the perfect cell's highest level, moved by r²SCAN's step from its k-point to the true top, and the gap of 5.0 eV is HSE06's by our DFT code.", "The study in r²SCAN has these doubts. At a charge of −2, but for the move of the conduction-band bottom to HSE06's, electrons are bound hardly more deeply than in the perfect crystal, if at all, and may lie on the host. So that charge isn't counted. Whether a charge more negative than 0 is stable isn't known, since that turns on an energy that this method can't give. The hybrid ran only on its structures, so a level beside a charge of −2 isn't settled here either.", "A carrier is widely spread in the hybrid. In so small a cell its exchange with itself and the size correction then make its level too deep, so that isn't settled.", "A charge of +1 isn't counted, since its last carriers are probably the band's own, which only so small a cell holds near the defect.", "As the Fermi level rises through the gap, the defect's charge seems to go from +1 to 0, then −2. (+1/0) isn't settled, and came out 0.05 eV above the valence-band top and 4.96 eV below the conduction-band bottom. (0/−2) isn't settled, and came out 4.29 eV above the valence-band top and 0.72 eV below the conduction-band bottom. It takes more than one electron at once (negative U), and there the charge −1 lies 0.28 eV higher.", "Counting from the valence-band top, the study from r²SCAN's energies, in the same gap, has (0/−2) at 4.20 eV. Not all of that study's levels are settled.", "At a charge of 0, it has 4 N at 1.87 Å, where Si had 4 N at 1.76 Å. At a charge of +1, with one unpaired electron and 52% of the atoms' spin on five N, it has 4 N at 1.87 Å, where Si had 4 N at 1.76 Å. At a charge of −2, it has 4 N at 1.98 to 2.11 Å, where Si had 4 N at 1.76 Å, and lies 0.5 Å off the site.", "At a charge of +1 a carrier has a wide orbital, which in so small a cell gains up to 0.16 eV too much by exchange with itself, so it may be bound that much less.", "HSE06 often makes so wide a gap too narrow, by a few tenths of an eV or, in the widest, by over 2 eV, so levels may lie further from one edge or both than is given, and one just inside the true gap may be missed.", "The remaining notes are on the crystal's structure and ground state.", "The crystal lies 16 meV per atom above another structure of this formula, one from our own calculations in space group Pc."], "on_the_method": {"known_error": "This sort of defect wasn't checked systematically, but donors' levels deeper than 0.1 eV were 0.3 eV from measured ones on average, and anion vacancies' 0.5 eV."}}, "run_times": {"this_property": ["Our DFT code, r²SCAN single point (8 atoms, 108 k-points): 5 s on 4 vCPUs (AMD EPYC).", "Our DFT code, HSE06 single point with band energies (8 atoms, 4×4×4 k-mesh, bands at 2 k-points): 15 s on 16 vCPUs (AMD EPYC).", "Our DFT code, r²SCAN single point with band energies (8 atoms, 6×6×6 k-mesh, bands at 4 k-points): 7 s on 4 vCPUs (AMD EPYC).", "Our DFT code, r²SCAN DFPT Γ-point phonons, permittivity and Born charges with their ground state (8 atoms, 108 k-points, further k-points of its own for the field's response): 13 s on 16 vCPUs (AMD EPYC).", "pydefect, finite-size charge corrections, 20 runs: 2 s each on 4 vCPUs, summing to 40 s.", "Its runs, timed or not, include those on the perfect crystal, and the semilocal search for the defect's structures."]}}